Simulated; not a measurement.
{"formula": "BaRh3As2", "space_group": "C2/m", "property": "electric field gradients and quadrupole couplings", "method": {"name": "r²SCAN", "program": "dft", "known_error": "In our tests on 74 crystals, 83 quadrupole couplings of various elements lay typically 10% from the measured ones, and within 25% four times in five, though small ones can be far off."}, "notes": ["The gradients are for atoms at rest. Vzz is the tensor's principal value of largest size. A coupling is the size of eQVzz/h, for the isotope's tabulated quadrupole moment Q (Stone, IAEA, INDC(NDS)-0833, 2021). A site's number counts its element's sites in the structure's order."], "caution": "Some of these results are doubtful; see the notes after them.", "values": {"sites": {"Ba": {"Vzz_1e21_V_per_m2": -9.23, "asymmetry": 0.18, "isotope": "137Ba", "quadrupole_coupling_size_MHz": 52.7, "highest_NQR_line_MHz": 26.5}, "Rh1": {"Vzz_1e21_V_per_m2": 3.47, "asymmetry": 0.13}, "Rh2": {"Vzz_1e21_V_per_m2": -4.79, "asymmetry": 0.69}, "Rh3": {"Vzz_1e21_V_per_m2": -0.82, "asymmetry": 0.19}, "As1": {"Vzz_1e21_V_per_m2": -3.93, "asymmetry": 0.93, "Vzz_axis": "at 36° to its shortest bond (to Rh)", "isotope": "75As", "quadrupole_coupling_size_MHz": 29.5, "highest_NQR_line_MHz": 16.8}, "As2": {"Vzz_1e21_V_per_m2": -1.03, "asymmetry": 0.66, "Vzz_axis": "at 20° to its shortest bond (to Rh)", "isotope": "75As", "quadrupole_coupling_size_MHz": 7.71, "highest_NQR_line_MHz": 4.12}}}, "structure": {"cell": {"a": 15.443, "b": 4.087, "c": 8.308, "beta": 114.57}, "sites": [["Ba", "4i", 0.1444, 0, 0.0646], ["Rh", "4i", 0.0457, 0, 0.3894], ["Rh", "4i", 0.3129, 0, 0.5596], ["Rh", "4i", 0.4049, 0, 0.3397], ["As", "4i", 0.1856, 0, 0.6625], ["As", "4i", 0.4764, 0, 0.7761]], "relaxed_in": "r²SCAN", "starting_structure": "a calculated one from the Alexandria database"}, "ground_state": {"method": "r²SCAN", "program": "dft", "energy_above_hull_meV_per_atom": 35, "magnetic_order": "none"}, "notes_on_the_results": {"notes": ["By Löwdin's projections, As1's p orbital along the axis of Vzz holds 1.18 electrons, and the two across it 1.17 each on average; As2's p orbital along the axis of Vzz holds 1.18 electrons, and the two across it 1.17 each on average. These counts move charge from anions to cations, so they compare only between sites with like neighbours, and to about 0.03 electron. In our tests an imbalance of under 0.2 electron followed the gradient poorly.", "At Ba, Rh1, Rh2 and Rh3, a coarser mesh of k-points may change the gradient by up to a quarter, or by 0.04 × 10²¹ V/m² where it is small.", "Where the asymmetry is near 1, Vzz's sign and axis say little."]}, "run_times": {"this_property": ["r²SCAN single point with electric field gradients, 2 runs (12 atoms): 14 s (432 k-points) and 29 s (864 k-points) on 16 vCPUs (AMD EPYC).", "r²SCAN single point (12 atoms, 432 k-points): 25 s on 16 vCPUs (AMD EPYC).", "Together these used 18 vCPU-minutes."]}}